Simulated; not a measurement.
{"formula": "Bi3AsSe3", "space_group": "P2_1/m", "property": "orbital make-up of the electronic states", "method": {"name": "r²SCAN+rVV10, with Löwdin's projections of the states", "program": "our DFT code", "known_error": "In our tests on 61 crystals, our DFT code and VASP agreed within 0.05 eV on a centre and 1 point on a share nine times in ten, but another choice of orbitals often changes a share by 10 to 60% of itself, and typically moves a centre by 0.1 eV, or by 0.3 for an early metal's d and 0.7 for a metal's p."}, "notes": ["Our DFT code projects the states on free atoms' orbitals, made orthogonal by Löwdin's method, and our own script averages over energy, so counts and shares are approximate.", "A shell's centre is the mean energy of the middle 80% of its filled states, over all its element's atoms, and its marks are the means around their 10% and 90% points. Its count includes its share of the bonds, so a formally empty shell has one too.", "Energies are from the valence-band top, and states are counted down to −17 eV. A shell may have gaps between its marks, so its centre is a mean and needn't be a level. Weight in a distant band can pull a mark far out, and the centre too.", "The shares of the highest filled and the lowest empty state are means over any states that are degenerate with them. Those within 0.3 eV can differ, since a flatter band nearby can outweigh that state.", "The rest of the states lies in shells that aren't named, such as most elements' outer s, or in no orbital, as between the atoms.", "These states are calculated without spin–orbit coupling, which would split Bi 6p and Se 4p, and could mix or swap the make-up of the band edges.", "The remaining notes are on the crystal's structure and ground state.", "Without spin–orbit coupling, the gap in r²SCAN+rVV10 of a compound of Pb, Bi or Po can be far wider than the real one, as it is in PbTe and Bi₂Te₃.", "With spin–orbit coupling a gap in r²SCAN+rVV10 is usually too narrow, so it needn't be nearer the real one than the gap without."], "values": {"filled_shells": {"Bi 6s": {"electrons_per_atom": 1.9, "centre_eV": -10.54, "lower_mark_eV": -13.6, "upper_mark_eV": -4.1}, "Bi 6p": {"electrons_per_atom": 2.4, "centre_eV": null, "lower_mark_eV": null, "upper_mark_eV": -1.5}, "As 4s": {"electrons_per_atom": 1.7, "centre_eV": -10.32, "lower_mark_eV": -12.4, "upper_mark_eV": -6.4}, "As 4p": {"electrons_per_atom": 3.7, "centre_eV": -2.41, "lower_mark_eV": null, "upper_mark_eV": -0.6}, "Se 4p": {"electrons_per_atom": 4.5, "centre_eV": -2.31, "lower_mark_eV": -5.0, "upper_mark_eV": -0.7}}, "shares_within_0.3_eV_of_the_valence_band_top_percent": {"Se 4p": 50, "As 4p": 29, "Bi 6s": 13, "Bi 6p": 5, "the rest": 2}, "shares_within_0.3_eV_of_the_conduction_band_bottom_percent": {"Bi 6p": 70, "Se 4p": 13, "As 4s": 5, "As 4p": 2, "Bi 6s": 1, "the rest": 8}, "shares_of_the_highest_filled_state_percent": {"Se 4p": 38, "As 4p": 37, "Bi 6s": 19, "Bi 6p": 4, "the rest": 2}, "shares_of_the_lowest_empty_state_percent": {"Bi 6p": 68, "Se 4p": 12, "As 4s": 9, "the rest": 11}}, "structure": {"cell": {"a": 8.431, "b": 4.177, "c": 11.841, "beta": 93.71}, "sites": [["Bi", "2e", 0.1283, 0.25, 0.3645], ["Bi", "2e", 0.1584, 0.25, 0.881], ["Bi", "2e", 0.6295, 0.25, 0.3508], ["As", "2e", 0.1361, 0.25, 0.6317], ["Se", "2e", 0.0947, 0.25, 0.1315], ["Se", "2e", 0.6019, 0.25, 0.1188], ["Se", "2e", 0.6404, 0.25, 0.6198]], "relaxed_in": "r²SCAN+rVV10", "starting_structure": "a calculated one from the Alexandria database"}, "ground_state": {"method": "r²SCAN+rVV10", "program": "our DFT code", "energy_above_hull_meV_per_atom": 59, "magnetic_order": "none"}, "notes_on_the_results": {"notes": ["Part of Bi 6p lies far down, among the s bands, which pull its lower mark down to −10.6 eV, and can pull its centre too, which comes out at −3.83 eV, so neither is given as a value.", "Part of As 4p lies far down, among the s bands, which pull its lower mark down to −6.9 eV, so that isn't given as a value."]}, "run_times": {"this_property": ["Our DFT code, r²SCAN+rVV10 single point with density of states (14 atoms, 84 k-points, 455-point k-mesh for the density of states): 42 s on 16 vCPUs (AMD EPYC)."]}}